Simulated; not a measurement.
{"film": "amorphous In–Ga–Zn oxide (In:Ga:Zn = 5:1:3)", "defect": "one H in an oxygen vacancy", "method": "Plane-wave PAW DFT in VASP 6.6.1, with the potentials In_d, Ga_d_GW, Zn, O and H, at 450 eV, in a periodic amorphous cell of about 72 metal atoms, made self-consistent at the one k-point (¼, ¼, ¼). Each run begins with a rough one in PBEsol, which in a charged cell gives a BRMIX warning, as it starts from neutral atoms. Every run is a single point at a structure that r²SCAN relaxed in our DFT code, in a cell that a learned potential had quenched. A defect's structure is a minimum from a search about one site. It needn't be the lowest there, nor its charge the stable one. The cell has one defect for about 100 O, and a uniform background cancels any charge. Its O are matched to the perfect film's by the least movement, which also names any vacant site, and a distance from the defect is from the nearest of that site and its H. r²SCAN and LAK are meta-GGAs, and HSE06 is a screened hybrid. A quadrupole coupling, as NMR sees it, is C_Q = eQV_zz/h, where V_zz is the largest principal value in size of the electric field gradient at the nucleus, with the atoms at rest and no spin. η is that tensor's asymmetry, from 0 to 1, and near 1 the sign of C_Q means little. Q is 2.85783 for ²H, −25.58 for ¹⁷O, 772 for ¹¹⁵In, 107 for ⁷¹Ga and 122 for ⁶⁷Zn, in mb (Pyykkö, Mol. Phys. 116, 1328, 2018), the last good to 8%. The cores are frozen, so their polarisation is left out. The atoms described are any H, any hydroxyl's O, the nearest metal to any H on metal and, where electrons are trapped, the nearby metal or pair of metals whose spheres gain most s electrons in r²SCAN. Beside an H, those must also match the metals that hold the electrons in our DFT code. If that leaves no O or no metal, the most changed one is added, which is that within 4 Å whose 1s level the defect moves most, up or down. In, Ga and Zn count as bonded to O within 2.65, 2.35 and 2.5 Å, and to H within 2.45, 2.2 and 2.25, and H to O within 1.3.", "film's_making": "The film is modelled by 6 cubic, periodic and stoichiometric cells of 168 atoms, with no surface and no hydrogen of their own. A learned potential cooled each from a melt, at 10 K/ps from 1,900 to 700 K, at no pressure. 2 more of this film's cells were dropped for beginning to crystallise. r²SCAN relaxed the cells to zero pressure, though a cube keeps a shear stress of about 1 GPa, and aged them: it put a vacancy (neutral, and +2) or a proton at each O, or a hydride beside each metal atom, relaxed, undid that and relaxed again, and kept any form that was over 0.04 eV lower with no O–O or metal–metal bond. A wider search can still find lower ones. A sputtered or ALD film isn't made so, and its structure may differ.", "known_errors": "Against PySCF's r²SCAN with all electrons in 11 small molecules, the gradients at In, Ga and Zn were on average 10 to 12% too small with the usual potentials, and 2 to 4% with semicore ones, which free the next s and p shells. With either they were about 4% too small at O, and 3% too large at H. In four cells of amorphous InGaZnO₄, semicore potentials raised In's by 10%, Ga's by 9% and Zn's by 4%. No value here is corrected for that. In five defects' cells with the usual potentials, a cutoff of 600 eV or four k-points moved an element's in r²SCAN by under 1% on average. No larger cell was tried, and no second code has repeated a film.", "lab_check": "Against seven measured couplings of Zn, Ga and O in crystalline oxides and hydroxides, r²SCAN's median miss was 20%, which misses our bar of 15%, LAK's 20% and HSE06's 18%. r²SCAN's were 20 to 26% too small at three Ga, 43% at the one Zn, and up to 17% too large at three O. With semicore potentials, which we tried afterwards, its median miss was 18%. We found none at In or H, or in a film.", "series": "Quadrupole couplings: single H atoms in oxygen vacancies in amorphous In–Ga–Zn oxide (In:Ga:Zn = 5:1:3)", "cell": {"name": "cell 1, site 163", "atoms_with_no_defect": "In40 Ga8 Zn24 O96", "side_Å": 12.89, "film's_density_g/cm³": 6.31}, "charge": "+1", "hydrogen_is": "H on metal", "metals_about_the_vacant_site_in_the_perfect_film": "In2Zn", "atoms_within_4_Å_of_the_defect_or_described_below,_by_their_numbers_in_this_cell,_xyz_in_Å": "the vacant site: -0.02 0.17 0.19; H 167: 0.00 0.00 0.00; In 20: 1.12 -1.53 -0.01; In 3: -1.16 1.06 -1.34; Zn 57: 0.82 2.05 0.99; O 136: -0.40 2.75 -0.34; O 127: -1.10 1.26 2.44; O 146: 1.70 -1.10 -2.02; O 121: 2.54 1.44 -0.04; O 73: 1.58 -1.41 1.98; O 128: -2.03 -0.86 -1.87; O 124: -0.56 -2.97 -0.19; In 18: 0.44 -0.01 3.34; Zn 66: -1.55 -2.44 1.37; O 130: 0.41 1.50 -2.81; O 152: -2.99 1.40 -0.14; O 100: 1.91 1.46 2.61; O 119: -1.13 -1.44 3.07; O 99: -3.14 -1.27 1.11; Zn 69: -2.24 3.18 0.30; In 19: -2.82 -0.07 2.85; Zn 61: 1.04 -0.07 -3.73; In 14: 3.59 0.44 1.65", "nuclei": [{"nucleus": "²H of atom 167", "is": "an H on metal", "neighbours_(and_how_many_O_each_metal_has)": "In at 1.89 Å (4 O), In at 2.06 Å (5 O); nearest O at 2.80 and 2.85 Å", "C_Q_MHz": {"r²SCAN": 0.048, "LAK": 0.05, "HSE06": 0.05}, "η": {"r²SCAN": 0.26, "LAK": 0.26, "HSE06": 0.26}}, {"nucleus": "¹⁷O of atom 127", "is": "the most changed O within 4 Å", "neighbours_(and_how_many_O_each_metal_has)": "Ga at 1.82 Å (4 O), In at 2.19 Å (6 O), In at 2.21 Å (6 O)", "from_the_defect_Å": 2.72, "in_the_perfect_film": "Ga at 1.80 Å (4 O), In at 2.15 Å (6 O), In at 2.19 Å (6 O)", "moved_from_there_Å": 0.14, "in_the_perfect_film_in_r²SCAN": {"C_Q_MHz": 4.04, "η": 0.46}, "C_Q_MHz": {"r²SCAN": 3.64, "LAK": 3.5, "HSE06": 3.74}, "η": {"r²SCAN": 0.54, "LAK": 0.57, "HSE06": 0.53}}, {"nucleus": "¹¹⁵In of atom 20", "is": "the nearest metal to an H on metal", "neighbours": "O at 2.05, 2.13, 2.22 and 2.30 Å; H at 1.89 Å; nearest metal Ga at 2.95 Å", "from_the_defect_Å": 1.89, "in_the_perfect_film": "O at 2.05, 2.06, 2.14, 2.28 and 2.32 Å; nearest metal Ga at 2.95 Å", "moved_from_there_Å": 0.01, "in_the_perfect_film_in_r²SCAN": {"C_Q_MHz": 310, "η": 0.3}, "C_Q_MHz": {"r²SCAN": 232, "LAK": 232, "HSE06": 242}, "η": {"r²SCAN": 0.97, "LAK": 0.95, "HSE06": 1.0}}], "other_atoms_within_4_Å": {"columns": "the atom (and its neighbours), its distance from the defect in Å, C_Q in MHz in the perfect film in r²SCAN, the same here in r²SCAN, LAK and HSE06, and η here in r²SCAN", "rows": ["In 3 (5 O and 1 H, was 6 O) 2.06 114 -136 -135 -144 0.46", "Zn 57 (4 O, was 5 O) 2.21 17.6 -26.3 -26.8 -27.2 0.39", "O 136 (In2Zn2) 2.66 -4.07 3.39 3.23 3.51 0.76", "O 146 (In2GaZn) 2.86 2.77 2.82 2.64 2.99 0.19", "O 121 (In2GaZn) 2.86 -1.11 -1.43 -1.40 -1.48 0.24", "O 73 (In2Ga) 2.87 3.67 4.04 3.83 4.20 0.86", "O 128 (In4) 2.89 2.63 -2.57 -2.44 -2.64 0.86", "O 124 (In3Zn) 3.03 1.99 -1.65 -1.52 -1.76 0.61", "In 18 (6 O) 3.19 132 -78 -77 -80 0.95", "Zn 66 (4 O) 3.20 -16.4 -16.3 -16.6 -17.2 0.70", "O 130 (In3Zn) 3.21 2.97 3.33 3.15 3.44 0.74", "O 152 (In2Zn2) 3.23 5.40 5.36 5.02 5.59 0.13", "O 100 (In2Zn2) 3.35 2.45 2.27 2.13 2.40 0.77", "O 119 (In3Zn) 3.48 -0.90 -1.01 -0.89 -1.09 0.11", "O 99 (In3Zn) 3.56 -1.33 -1.16 -1.03 -1.31 0.47", "Zn 69 (4 O) 3.75 -14.2 15.4 15.7 15.7 0.91", "In 19 (6 O) 3.87 189 167 166 175 0.54", "Zn 61 (4 O) 3.87 -28.4 -30.6 -31.0 -32.0 0.54", "In 14 (5 O) 3.90 180 176 174 184 0.32"]}, "run_times": ["r²SCAN ground state, with core levels and field gradients, in VASP, 2 runs (168 atoms): 529 to 720 s each on 16 vCPUs (Intel Xeon).", "LAK ground state, with core levels and field gradients, in VASP (168 atoms): 1,095 s on 16 vCPUs (AMD EPYC).", "HSE06 ground state, with core levels and field gradients, in VASP (168 atoms): 4,118 s on 16 vCPUs (Intel Xeon)."]}